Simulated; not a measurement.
{"formula": "Pt12AgSb3", "space_group": "P4/mmm", "property": "orbital make-up of the electronic states", "method": {"name": "r²SCAN, with Löwdin's projections of the states", "program": "our DFT code", "known_error": "In our tests on 61 crystals, our DFT code and VASP agreed within 0.05 eV on a centre and 1 point on a share nine times in ten, but another choice of orbitals often changes a share by 10 to 60% of itself, and typically moves a centre by 0.1 eV, or by 0.3 for an early metal's d and 0.7 for a metal's p."}, "notes": ["Our DFT code projects the states on free atoms' orbitals, made orthogonal by Löwdin's method, and our own script averages over energy, so counts and shares are approximate.", "A shell's centre is the mean energy of the middle 80% of its filled states, over all its element's atoms, and its marks are the means around their 10% and 90% points. Its count includes its share of the bonds, so a formally empty shell has one too.", "Energies are from the Fermi level, and states are counted down to −12 eV, or −17 for Sb 5s and Sb 5p. A shell may have gaps between its marks, so its centre is a mean and needn't be a level. Weight in a distant band can pull a mark far out, and the centre too.", "Densities of states are of both spins, and are converged to about 5%, except beside narrow peaks and in dips. Those at the Fermi level are averaged over about 0.1 eV, so beside a steep edge they take in its tail.", "The rest of the states lies in shells that aren't named, such as most elements' outer s, or in no orbital, as between the atoms. Most metals' empty p shells aren't projected on, so their neighbours' counts and shares take in part of that weight.", "These states are calculated without spin–orbit coupling, which would split Pt 5d and Sb 5p."], "values": {"filled_shells": {"Pt 5d": {"electrons_per_atom": 9.1, "centre_eV": -3.45, "lower_mark_eV": -6.0, "upper_mark_eV": -1.1}, "Ag 4d": {"electrons_per_atom": 9.8, "centre_eV": -4.37, "lower_mark_eV": -6.0, "upper_mark_eV": -1.9}, "Sb 5s": {"electrons_per_atom": 1.7, "centre_eV": -10.46, "lower_mark_eV": -12.5, "upper_mark_eV": -1.9}, "Sb 5p": {"electrons_per_atom": 3.0, "centre_eV": -6.02, "lower_mark_eV": -8.1, "upper_mark_eV": -2.4}}, "states_at_the_fermi_level_per_eV_per_atom": 0.39, "mean_states_per_eV_per_atom_in_ranges_from_the_fermi_level": {"−1.5 to 0 eV": 0.75, "−0.3 to 0 eV": 0.48, "0 to 0.3 eV": 0.33, "0 to 1.5 eV": 0.49}, "shares_at_the_fermi_level_percent": {"Pt 5d": 89, "Sb 5p": 6, "Sb 5s": 1, "Ag 4d": 1, "the rest": 3}, "states_at_the_fermi_level_per_eV_per_atom_of_its_element": {"Pt 5d": 0.47, "Ag 4d": 0.037, "Sb 5s": 0.013, "Sb 5p": 0.13}}, "structure": {"cell": {"a": 4.033, "c": 16.165}, "sites": [["Pt", "1a", 0, 0, 0], ["Pt", "1b", 0, 0, 0.5], ["Pt", "2g", 0, 0, 0.2564], ["Pt", "4i", 0, 0.5, 0.1225], ["Pt", "4i", 0, 0.5, 0.3771], ["Ag", "1c", 0.5, 0.5, 0], ["Sb", "1d", 0.5, 0.5, 0.5], ["Sb", "2h", 0.5, 0.5, 0.2341]], "relaxed_in": "r²SCAN", "starting_structure": "a calculated one from the Alexandria database"}, "ground_state": {"method": "r²SCAN", "program": "our DFT code", "energy_above_hull_meV_per_atom": 66, "magnetic_order": "none"}, "notes_on_the_results": {"notes": ["Within 1.5 eV of the Fermi level the density of states, per eV and atom and averaged over about 0.1 eV, is highest (1.23) at the lower end of that range. Within 1.5 eV of the Fermi level it is lowest (0.30) at +0.15 eV."]}, "run_times": {"this_property": ["Our DFT code, r²SCAN single point with density of states (16 atoms, 243 k-points, 1,024-point k-mesh for the density of states): 43 s on 16 vCPUs (Intel Xeon)."]}}